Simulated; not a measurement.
{"formula": "Tb6CoTe2", "space_group": "Pmc2_1", "property": "magnetic moments under pressure", "method": {"name": "r²SCAN+rVV10, from cells of slightly less and more volume with the shape and atoms relaxed, at 0 K", "program": "our DFT code", "known_error": "In our tests of r²SCAN on three strongly magnetic metals, the net moment's fall with pressure was within 12% of the measured one in two of them, but three times too small in YFe₂, and in 29 crystals whose d ln m/d ln V was 1 or more, another meta-GGA found no magnetic order in half, and typically differed by a factor of two in the rest; none of those tests used our PAW files with 4f in the core."}, "notes": ["Those differ slightly, which adds to the error of any difference between the runs, and can by itself fail a check.", "The values leave out spin–orbit coupling.", "The remaining notes are on the crystal's structure and ground state.", "Tb is calculated as trivalent, with its 4f electrons held in the core, so their moment and levels are left out. Its PAW file is pslibrary's, regenerated with an added f projector that was set by agreement with VASP.", "The ground state's values with spin–orbit coupling are our DFT code's without it, plus the changes that VASP finds in r²SCAN, since our DFT code can't add it with our PAW files that hold 4f electrons in the core.", "r²SCAN+rVV10 can give a metal moments that are too large, or that the real one lacks, and can choose the wrong order."], "caution": "Some of these results are doubtful; see the notes after them.", "values": {"log_moment_slope_with_log_volume": null, "hydrostatic_bulk_modulus_GPa": 60.2}, "structure": {"cell": {"a": 3.925, "b": 14.325, "c": 8.395}, "sites": [["Tb", "2a", 0, 0.0448, 0], ["Tb", "2a", 0, 0.2498, 0.3856], ["Tb", "2a", 0, 0.4451, 0.9805], ["Tb", "2b", 0.5, 0.1357, 0.6788], ["Tb", "2b", 0.5, 0.2459, 0.0251], ["Tb", "2b", 0.5, 0.3687, 0.6621], ["Co", "2a", 0, 0.2699, 0.8058], ["Te", "2b", 0.5, 0.0825, 0.2952], ["Te", "2b", 0.5, 0.4164, 0.2832]], "relaxed_in": "r²SCAN+rVV10", "starting_structure": "a calculated one from the Materials Project"}, "ground_state": {"method": "r²SCAN+rVV10", "program": "our DFT code", "energy_above_hull_meV_per_atom": 6, "magnetic_order_without_4f_moments": "antiferromagnetic"}, "notes_on_the_results": {"notes": ["With 2% less and more volume (steps of 0.02 in ln V), and the shape and atoms relaxed, in the same magnetic order, the pressure changes by +1.26 and −1.15 GPa, which is a bulk modulus of 60.2 GPa. Each 1% of volume changes a by 0.34%, b by 0.32% and c by 0.35%.", "Its elastic constants didn't settle whether the structure is mechanically stable, and these results are for it with its symmetry kept.", "The remaining notes are on the crystal's structure and ground state.", "The crystal's relaxation began in space group P-62m with 9 atoms in the primitive cell, and didn't keep that symmetry.", "Its lanthanide's own metal may have a lower magnetic order or stacking than we have counted, which could raise the energy above the hull slightly."]}, "run_times": {"this_property": ["Our DFT code, r²SCAN+rVV10 relaxation in a fixed cell, with its SCF unconverged, 2 runs (36 atoms, 100 k-points, spin-polarised): 20 to 27 min each on 16 vCPUs.", "Our DFT code, r²SCAN+rVV10 relaxation in a fixed cell, 2 runs (36 atoms, 100 k-points, spin-polarised, 3 steps): 44 to 45 min each on 32 vCPUs (AMD EPYC).", "Our DFT code, r²SCAN+rVV10 relaxation in a fixed cell, 3 runs (36 atoms, 100 k-points, spin-polarised): from 15 min to 24 min (both of those: 4 steps) on 16 vCPUs (AMD EPYC), summing to 55 min.", "Our DFT code, r²SCAN+rVV10 relaxation in a fixed cell (36 atoms, 100 k-points, spin-polarised, 3 steps): 22 min on 16 vCPUs (AMD EPYC).", "Together these used 80 vCPU-hours."]}}